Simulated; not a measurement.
{"formula": "Ba3CaSb2O9", "space_group": "C2/c", "property": "surface energy and band edges", "of": {"face": "(1 0 0)", "termination": "2 O, with O at 0.15 Å beneath it as cut"}, "method": {"name": "r²SCAN on a slab, with HSE06 for the band edges that are marked so", "program": "dft", "known_error": "In our tests on ten faces, ionisation energies were on average 0.4 eV off in HSE06 and 0.8 in r²SCAN, and up to 1.1 and 1.7 too low (MgO), and seven faces' affinities 0.3 and 0.4 eV off on average, and up to 0.9 and 1.2; the surface energy is untested."}, "notes": ["The band edges are the crystal's own, and leave out the face's states in the gap.", "The cut breaks 20.6 Ba–O (2.80 to 3.31 Å), 2.6 Ca–O (2.29 Å) and 2.6 Sb–O (1.93 Å) bonds per nm², besides 5.2 Ba–O (3.43 to 3.44 Å) contacts, for the two new faces together.", "The slab is bare and stoichiometric. A learned potential (PET-OMat) chose its cut and starting positions, from which r²SCAN relaxed it, with its middle held. A reconstruction may have been missed.", "The values leave out spin–orbit coupling.", "The remaining notes are on the crystal's structure and ground state.", "The gap in r²SCAN is typically 20 to 30% too narrow, by our tests."], "structure": {"cell": {"a": 6.023, "b": 10.402, "c": 14.898, "beta": 92.04}, "sites": [["Ba", "4e", 0, 0.0066, 0.25], ["Ba", "8f", 0.0094, 0.3331, 0.5917], ["Ca", "4a", 0, 0, 0], ["Sb", "8f", 0.0201, 0.3339, 0.1544], ["O", "4e", 0, 0.4803, 0.25], ["O", "8f", 0.0448, 0.1729, 0.0914], ["O", "8f", 0.1939, 0.4111, 0.4285], ["O", "8f", 0.2165, 0.2624, 0.2632], ["O", "8f", 0.2217, 0.0888, 0.8964]], "relaxed_in": "r²SCAN", "starting_structure": "a measured one from the Crystallography Open Database", "slab": {"atoms": 180, "thickness_A": 18.1, "surface_cell": {"a": 10.4, "b": 14.9, "gamma": 90.0}}}, "values": {"surface_energy_J_per_m2": 1.15, "ionisation_energy_eV": 6.43, "electron_affinity_eV": 2.19, "ionisation_energy_hse06_eV": 7.21, "electron_affinity_hse06_eV": 1.95, "gap_at_face_eV": 2.18, "filled_surface_states_above_valence_top_eV": 1.28, "empty_surface_states_below_conduction_bottom_eV": 0.78, "tensile_surface_stress_averaged_over_directions_N_per_m": 0.0, "outer_atoms_move_out_from_slab_middle_A": {"O": {"least": -0.37, "greatest": -0.26}}}, "ground_state": {"method": "r²SCAN", "program": "dft", "energy_above_hull_meV_per_atom": 0, "magnetic_order": "none"}, "notes_on_the_results": {"notes": ["Another cut of this face gives 1.05 J/m²."]}, "run_times": {"this_property": ["The learned potential PET-OMat, first guess at the structure, which DFT may not use (30 atoms): 9 s on 4 vCPUs (Intel Xeon).", "The learned potential PET-OMat, screening and relaxations of candidate slabs, 3 runs (at most 128 atoms): from 2.5 min (1 face) to 10 min (14 faces) on 16 vCPUs (Intel Xeon), summing to 16 min.", "r²SCAN relaxation in a fixed cell, 10 runs (cell with vacuum): from 22 s (60 atoms, 6 k-points, 7 steps) to 4.1 min (180 atoms, 4 k-points, 8 steps) on 16 vCPUs, summing to 19 min.", "r²SCAN single point, 17 runs: from 8 s (30 atoms, 40 k-points) to 3.3 min (180 atoms, 4 k-points, cell with vacuum) on 16 vCPUs, summing to 17 min.", "r²SCAN single point, 2 runs: 29 s (30 atoms, 32 k-points) and 51 s (60 atoms, 2 k-points, cell with vacuum) on 4 vCPUs (Intel Xeon).", "r²SCAN single point with band energies, 5 runs (cell with vacuum): from 1.8 min (90 atoms, 8 k-points, bands at 17 k-points) to 8.4 min (180 atoms, 4 k-points, bands at 12 k-points) on 16 vCPUs, summing to 21 min.", "r²SCAN single point with band energies, 2 runs (30 atoms, bands at 1 k-point): 13 s (12 k-points) and 28 s (24 k-points) on 4 vCPUs (Intel Xeon).", "HSE06 single point with band energies (30 atoms, 12 k-points, bands at 2 k-points): 34 s on 16 vCPUs (AMD EPYC).", "HSE06 single point, 5 runs (cell with vacuum): from 47 s (60 atoms, 2 k-points) to 6.6 min (120 atoms, 2 k-points) on 16 vCPUs, summing to 14 min.", "Together these used 24 vCPU-hours.", "These runs were for 5 cuts of its faces together."]}}